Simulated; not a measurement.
{"formula": "ZrNbAg", "space_group": "P4/nmm", "property": "relaxed structure and formation energy", "method": {"name": "r²SCAN", "program": "dft", "known_error": "On alloys and other crystals with few anions or none in our tests, it missed measured formation enthalpies by 0.05 eV per atom and volumes by 1.5% on average. Its competing phases and elements may have used one too. Put on one zero, their energies agreed within 0.13 meV per atom in nine of ten, but about one magnetic run in fifty ended in another state."}, "notes": ["A learned potential took the relaxation's first steps, and DFT finished it. No distortion of lower symmetry was looked for, except any that an order of spins or orbitals brings, so the crystal may be unstable against one.", "The hull is built from a list of measured and predicted phases of these elements, in the same method. Most of those were relaxed by a learned potential and then loosely by DFT, which in a few left the potential's cell as it was.", "In our tests the cohesive energies of 22 transition metals missed by 0.4 eV per atom on average, and a compound carries its elements' errors in proportion.", "The states at the Fermi level are averaged over about 0.1 eV.", "The formation energy is relative to ω-Zr (lower in r²SCAN than its usual form), bcc Nb and fcc Ag.", "Our list of phases has no other structure of this formula, so none was compared."], "structure": {"origin_choice": 2, "cell": {"a": 3.425, "c": 9.833}, "sites": [["Zr", "2c", 0.25, 0.25, 0.2463], ["Nb", "2c", 0.25, 0.25, 0.576], ["Ag", "2c", 0.25, 0.25, 0.9243]], "relaxed_in": "r²SCAN", "before_relaxation": {"source": "a calculated one from the Alexandria database", "space_group": "P4/nmm", "origin_choice": 2, "cell": {"a": 3.44, "c": 9.913}, "sites": [["Zr", "2c", 0.25, 0.25, 0.248], ["Nb", "2c", 0.25, 0.25, 0.5756], ["Ag", "2c", 0.25, 0.25, 0.9229]]}}, "values": {"formation_energy_eV_per_atom": -0.074, "energy_above_hull_meV_per_atom": 8, "cohesive_energy_eV_per_atom": 5.07, "band_gap_eV": 0.0, "states_at_fermi_level_per_eV_per_atom": 0.83, "unenhanced_sommerfeld_coefficient_mJ_per_K2_per_mol_of_atoms": 1.96, "density_g_per_cm3": 8.41, "volume_Å3_per_atom": 19.23, "magnetic_order": "none", "dimensions_of_bonding": 3, "is_polar": false, "nearest_neighbours_Å": {"Ag–Ag": 2.84, "Nb–Nb": 2.85, "Zr–Ag": 2.95}, "neighbours": {"Zr": "5 Ag (4 at 2.95 and 1 at 3.17 Å), 5 Nb (4 at 2.99 and 1 at 3.24 Å) and 4 Zr at 3.43 Å", "Nb": "8 Nb (4 at 2.85 and 4 at 3.43 Å), 5 Zr (4 at 2.99 and 1 at 3.24 Å) and 1 Ag at 3.42 Å", "Ag": "4 Ag at 2.84 Å, 5 Zr (4 at 2.95 and 1 at 3.17 Å) and 1 Nb at 3.42 Å"}, "lowest_mixture_of_other_formulas": [{"formula": "ZrAg", "space_group": "P4/nmm", "share_of_atoms": 0.667, "formation_energy_eV_per_atom": -0.123, "structure_is_from": "the Materials Project"}, {"formula": "Nb", "share_of_atoms": 0.333}], "energy_above_that_mixture_meV_per_atom": 8}, "notes_on_the_results": {"notes": ["The relaxed crystal is itself among the listed phases, one from Alexandria.", "No lower state came from starting with parallel or opposed spins."]}, "run_times": {"relaxation_and_ground_state": ["The learned potential PET-MAD, first guess at the structure, which DFT may not use (6 atoms): 9 s on 4 vCPUs (Intel Xeon).", "r²SCAN single point, 10 runs: from 9 s (6 atoms, 288 k-points, light settings) to 27 s (12 atoms, 150 k-points, spin-polarised, light settings) on 4 vCPUs (AMD EPYC), summing to 2.6 min.", "r²SCAN single point (12 atoms, 144 k-points, spin-polarised, light settings): 10 s on 16 vCPUs (AMD EPYC).", "r²SCAN relaxation (6 atoms, 324 k-points, 5 steps): 15 s on 4 vCPUs (AMD EPYC).", "r²SCAN single point with band energies (6 atoms, 384 k-points, bands at 196 k-points): 14 s on 4 vCPUs (AMD EPYC).", "Together these used 15 vCPU-minutes."]}}